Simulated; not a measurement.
{"formula": "Rb3AsO3S", "space_group": "P2_1/m", "property": "refractive index and optical absorption", "method": {"name": "r²SCAN by independent particles, moved to HSE06's gap, without excitons, local fields, phonons or spin–orbit coupling", "program": "dft", "known_error": "In our tests on 54 crystals with direct gaps over 1.2 eV, it missed the refractive index measured below the gap by 3% on average, while Abbe numbers were about a quarter too high, and absorption near the edge was often only half the measured."}, "notes": ["Local fields, which are strong in a molecule or a molecular ion, would lower the index most along its bonds, and can halve the birefringence.", "The remaining notes are on the crystal's structure and ground state.", "The gap in r²SCAN is typically 20 to 30% too narrow, by our tests."], "values": {"refractive_index_at_long_wavelengths": 1.71, "electronic_permittivity": 2.94, "refractive_index_at_589_nm": 1.74, "refractive_index_at_589_nm_by_polarisation": {"along b": 1.71, "at 48° from c": 1.71, "at 37° from a": 1.81}, "birefringence_at_long_wavelengths": 0.094, "birefringence_at_589_nm": 0.107, "abbe_number": 35, "onset_of_direct_absorption_at_1_per_μm_eV": 4.94, "onset_above_band_gap_eV": 0.29, "onset_of_direct_absorption_at_10_per_μm_eV": 5.68, "direct_absorption_at_589_nm_per_μm": 0, "efficiency_of_an_ideal_solar_cell_0.5_μm_thick_by_direct_absorption_percent": 0.0}, "structure": {"cell": {"a": 6.667, "b": 6.127, "c": 9.131, "beta": 100.6}, "sites": [["Rb", "2e", 0.1778, 0.25, 0.0309], ["Rb", "2e", 0.241, 0.25, 0.5085], ["Rb", "2e", 0.7141, 0.25, 0.235], ["As", "2e", 0.8101, 0.25, 0.7097], ["O", "2e", 0.6961, 0.25, 0.5287], ["O", "4f", 0.0424, 0.5252, 0.2502], ["S", "2e", 0.5787, 0.25, 0.8528]], "relaxed_in": "r²SCAN", "starting_structure": "a guess, made by putting other elements into another crystal's structure, and relaxing or resizing it with learned potentials"}, "ground_state": {"method": "r²SCAN", "program": "dft", "energy_above_hull_meV_per_atom": 0, "magnetic_order": "none"}, "notes_on_the_results": {"notes": ["Every transition is moved up by 0.75 eV, which makes the least direct gap 4.66 eV, as in HSE06. That is also its band gap, to within 0.02 eV.", "The transition across r²SCAN's least direct gap, at Γ, is weak: its Kane energy 2|p|²/m is 0.38 eV, as a mean over polarisations. The first transition at that point whose mean Kane energy is 1 eV or more lies 0.76 eV higher.", "Some polarisation reaches 1 per μm at 4.75 eV, and at 5.34 eV all of them do, a spread of 0.59 eV. The first polarisation lies along b and the last at 27° from a, 90° apart.", "Up to 12 eV, the mean ε₂, smoothed by 0.1 eV, has peaks of 3.8 at 6.7 eV, 3.1 at 7.8 eV and 4.4 at 9.6 eV.", "The onsets share the error of HSE06's gap. In our tests on crystals other than halides to which it gave 4 to 6 eV, HSE06 missed 14 measured band gaps by 0.4 eV on average, nearly always too narrow, and 28 edges of absorption by as much, either way."]}, "run_times": {"this_property": ["HSE06 single point with band energies (16 atoms, 18 k-points, bands at 7 k-points): 24 s on 16 vCPUs (Intel Xeon).", "r²SCAN single point with independent-particle optics (16 atoms, 48 k-points, 135 bands, k·p interpolation between the k-points): 91 s on 4 vCPUs (Intel Xeon).", "r²SCAN single point with independent-particle optics (16 atoms, 48 k-points, 1 k-point for the optics, 35 empty bands): 36 s on 4 vCPUs (Intel Xeon).", "Together these used 15 vCPU-minutes."]}}